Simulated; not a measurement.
{"formula": "FeCO3", "space_group": "R-3c", "property": "the elastic constants, and the bulk, shear and Young's moduli", "method": {"name": "small strains, starting from the crystal as relaxed in r²SCAN", "program": "VASP 6.6.1", "run_in": "r²SCAN", "as_run": ["VASP strained the relaxed crystal, in r²SCAN."], "by_quantity": ["bulk modulus: r²SCAN, Hill's mean"], "in_general": "The cell is strained slightly along each independent direction, its atoms are relaxed, and the elastic constants are read from the stresses, in the ground state's own method and magnetic order. The moduli are Hill's means for a dense polycrystal at 0 K. They say how a perfect crystal gives at first, and nothing of when it yields or breaks. Our DFT code, VASP or ABINIT gives the forces and stresses, and our own scripts fit the constants to them. Outside our DFT code they also relax the atoms, and they correct VASP's stress for its cutoff."}, "notes": ["VASP strained the relaxed crystal, in r²SCAN."], "caution": "Some of these results are doubtful; see the notes after them.", "structure": {"cell": {"a": 4.679, "c": 15.277}, "sites": [["Fe", "6b", 0, 0, 0], ["C", "6a", 0, 0, 0.25], ["O", "18e", 0.2751, 0, 0.25]], "relaxed_in": "r²SCAN", "starting_structure": "a measured one from the Crystallography Open Database"}, "values": {"bulk_modulus_in_GPa": 124, "shear_modulus_in_GPa": 46, "Young's_modulus_in_GPa": 122}, "notes_on_the_results": {"notes": ["Elastic constants in GPa (atoms relaxed under strains of about 1%, x along a and y in the plane of a and b, averaged over magnetic domains): C₁₁ = 238, C₁₂ = 132, C₁₃ = 81.5, C₃₃ = 132, C₄₄ = 39.7, C₁₄ = 9.0.", "A polycrystal, by Hill's mean: bulk modulus 124 GPa, shear modulus 45.7 GPa, Young's modulus 122 GPa, Poisson's ratio 0.34.", "The constants are rough, as the different strains' results disagree by up to 17 GPa."], "on_the_method": {"caveats": ["The constants are rough, as the different strains' results disagree by up to 17 GPa."]}}, "run_times": {"this_calculation": ["The learned potential PET-OMat, finite-difference Hessian to precondition DFT's relaxation, 9 runs (20 atoms): 9 to 13 s each on 4 vCPUs (AMD EPYC), summing to 1.8 min.", "VASP, r²SCAN relaxation in a fixed cell for the elastic constants, 9 runs (20 atoms, 96 k-points, spin-polarised): from 8.7 min (2 steps) to 67 min (5 steps) on 32 vCPUs, summing to 6.0 h.", "Together these used 193 vCPU-hours."]}}